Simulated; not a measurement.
{"formula": "MoRu3", "space_group": "P-6m2", "property": "dilute substitutional solute", "of": {"solute": "Sr"}, "method": {"name": "r²SCAN supercell, relaxed in a fixed cell and corrected for its strain", "program": "dft", "known_error": "In pure non-magnetic metals, plain r²SCAN missed 22 measured heats of solution by 0.13 eV on average and up to 0.5, 32 changes of volume by 0.6 Å³ and up to 3.8, with transition metals' the worst, and 18 bindings with a vacancy by 0.07 eV and up to 0.2, and all three heats at saturation were 0.3 to 0.7 eV too high; no compound was checked."}, "notes": ["One atom of Sr took the place of one of Ru or Mo in a supercell of 48 atoms that repeats every 9.5 Å, and the atoms were relaxed in the fixed cell. Each of three unlike sites was calculated.", "No site between the atoms was calculated. Each relaxation kept its starting symmetry, so a lower form with less would have been missed. Zero-point motion and the entropy of vibrations are left out.", "An element's sites are numbered in the order in which the structure lists them."], "caution": "Some of these results are doubtful; see the notes after them.", "structure": {"cell": {"a": 2.729, "c": 8.698}, "sites": [["Mo", "1a", 0, 0, 0], ["Ru", "1b", 0, 0, 0.5], ["Ru", "2h", "1/3", "2/3", 0.2559]], "relaxed_in": "r²SCAN", "starting_structure": "an ordered model of a disordered alloy, made by putting other elements into a structure from the Materials Project or the Crystallography Open Database and relaxing it with the learned potential PET-OMat"}, "values": {"replaces": "Ru", "site": ["Ru", "1b", 0, 0, 0.5], "heat_of_solution_from_its_element_eV": 3.81, "chemical_potential_of_the_replaced_atom_for_that_heat_from_its_element_eV": -0.04, "heat_of_solution_at_saturation_eV": 3.81, "change_of_volume_Å3_per_solute_atom": 11.8}, "ground_state": {"method": "r²SCAN", "program": "dft", "energy_above_hull_meV_per_atom": 108, "magnetic_order": "none"}, "notes_on_the_results": {"notes": ["Its heat of solution on Ru1 is 3.81 eV, counted from fcc Sr (space group Fm-3m, ferromagnetic in r²SCAN, unlike the real metal; the moments lower it by about 8 meV per atom). That is for the growth of the host that favours the solute most, with a chemical potential, counted from the element at 0 K, of −0.04 eV for Ru, in equilibrium with elemental Mo. It would be 4.62 eV on Ru2 and 4.74 eV on Mo, in the growth that favours each. None of the compounds of Sr that were calculated would form first in that growth, so the heat at saturation is the same. The higher that is, the less dissolves. The host lies 88 meV per atom above its competing phases, which set the chemical potentials. Its own atoms' are on average that much higher, and one element's may be several times that, which would shift the heats.", "Relaxing moves the nearest atoms: 12 Ru by 0.13 Å outwards on average. By the cell's stress and the host's bulk modulus, each atom of Sr would swell the crystal by 11.8 Å³, or 84% of a mean atom's volume. For the fixed cell's strain, 0.13 eV has been taken off its energy there. For so large a misfit, larger cells changed the heats by up to 0.2 eV in our tests. No moment was put on the solute.", "The remaining notes are on the crystal's structure and ground state.", "The crystal lies 108 meV per atom above another structure of this formula, one from the Materials Project in space group P6_3/mmc."]}, "run_times": {"this_property": ["Choice of a supercell: 4 s on 16 vCPUs (AMD EPYC).", "r²SCAN single point, 3 runs (4 atoms, 2,592 k-points): 11 to 38 s each on 4 vCPUs, summing to 61 s.", "r²SCAN single point, 6 runs (48 atoms): from 41 s (25 k-points, spin-polarised) to 2.2 min (6×6×6 k-mesh) on 16 vCPUs (AMD EPYC), summing to 7.5 min.", "r²SCAN relaxation in a fixed cell, 6 runs (48 atoms, 25 k-points): from 34 s (6 steps) to 73 s (7 steps) on 16 vCPUs, summing to 4.8 min.", "Together these used 3.4 vCPU-hours.", "Its runs, timed or not, include those on the perfect crystal, but not any shared ones behind its elements' energies and its competing phases."]}}